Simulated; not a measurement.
{"formula": "Na2CaIrCl8", "space_group": "P2/m", "property": "magnetic ground state among collinear orders", "method": {"name": "r²SCAN+rVV10", "program": "The DFT code, and the DFT code for spin–orbit coupling, in r²SCAN's locally collinear form", "known_error": "On insulators without a U in our tests, it told rightly whether a magnet has a net moment or is an antiferromagnet in 124 of 135, missed measured ordered moments by 0.4 μB on average, and gave an order to 9 of 22 that really have none. Its competing phases and elements may have used any of our builds. Put on one zero, their energies agreed within 0.13 meV per atom in nine of ten, but about one magnetic run in fifty ended in another state."}, "notes": ["The moments are spins alone, and a site's is that within a sphere whose radius is about 0.4 of its atom's shortest bond. That holds only a third to three quarters of a 4d or 5d ion's spin.", "A label such as Cl2 counts that element's sites, in the structure's order.", "The values with spin–orbit coupling rest on a further run, with no atom moved and the spins started along c. All the others leave it out.", "The ground state's two gaps alone don't show whether spin–orbit coupling has inverted the bands.", "Without a U, the gap in r²SCAN+rVV10 of a compound with moments on an open d shell can be several times too narrow.", "The magnetic orders were compared without spin–orbit coupling, which is strong on Ir, and can change which is lowest."], "caution": "Some of these results are doubtful; see the notes after them.", "values": {"magnetic_order": "antiferromagnetic", "kind_of_order_is_decided_in_this_method": true, "net_moment_μB_per_formula_unit": 0.0, "site_moments_μB": {"Ir": [0.49, -0.49], "Cl2": [0.07, -0.07]}, "with_spin_orbit": {"sizes_of_spin_moments_μB": {"Ir": 0.05}}, "without_it_on_the_same_k_points": {"sizes_of_spin_moments_μB": {"Ir": 0.49}}, "list_of_orders": [{"order": "the ground state's order (spins opposed in all of the Ir–Ir pairs at 5.93 Å, all at 6.29 Å and none at 7.94 Å)", "energy_meV_per_magnetic_atom": -8.6}, {"order": "spins opposed in all of the Ir–Ir pairs at 5.93 Å, all at 6.29 Å and all at 7.94 Å", "energy_meV_per_magnetic_atom": -8.2}, {"order": "spins opposed in none of the Ir–Ir pairs at 5.93 Å, all at 6.29 Å and none at 7.94 Å", "energy_meV_per_magnetic_atom": -7.7}, {"order": "spins opposed in none of the Ir–Ir pairs at 5.93 Å, all at 6.29 Å and all at 7.94 Å", "energy_meV_per_magnetic_atom": -7.0}, {"order": "parallel spins", "energy_meV_per_magnetic_atom": 0}]}, "structure": {"cell": {"a": 5.931, "b": 7.94, "c": 6.291, "beta": 90.79}, "sites": [["Na", "2i", 0, 0.2515, 0], ["Ca", "1g", 0.5, 0, 0.5], ["Ir", "1h", 0.5, 0.5, 0.5], ["Cl", "2m", 0.232, 0, 0.1696], ["Cl", "2n", 0.2859, 0.5, 0.1899], ["Cl", "4o", 0.2693, 0.2895, 0.6406]], "relaxed_in": "r²SCAN+rVV10", "starting_structure": "a calculated one from the Alexandria database"}, "ground_state": {"method": "r²SCAN+rVV10", "program": "The DFT code, and the DFT code for spin–orbit coupling, in r²SCAN's locally collinear form", "energy_above_hull_meV_per_atom": 72}, "notes_on_the_results": {"notes": ["By their coarse meshes of k-points, the list's energies can be several meV off.", "Spins are opposed in all of the Ir–Ir pairs at 5.93 Å and in all at 6.29 Å. The spins form alternating (1 0 −1) layers, 4.3 Å apart.", "This is the lowest state found from nine collinear starts. The list's distances and energies, per Ir, are from rougher runs with fewer k-points, on the structure relaxed from parallel spins. With the full k-points, and relaxed only where that promised a gain, this state lies 8.0 meV per Ir below parallel spins. Relaxing this order promised next to no gain, so its structure is the one to which the parallel start relaxed. The list leaves out further states, from +0.6 up.", "The two runs' gaps are 0.50 eV with the coupling and 0.24 eV without it. The gap with the coupling is given as it stands, so its difference from the ground state's own gap includes the change of PAW data. The spins' common axis was held where it started, and another may be lower in energy.", "With spin–orbit coupling, Ir's spin density can point many ways within each atom, and r²SCAN has no unique form for that. The run with it takes the locally collinear form, which follows the spin's direction at each point. The gap and Ir's spin can depend strongly on that choice, and on the code. The projected form, which is the DFT code's default and takes only the spin along one axis, tends to give narrower gaps, and the multicollinear form wider ones. None is known to be the most accurate.", "The integral of the spin density's size, whatever its direction, is 1.07 μB per formula unit with the coupling and 1.02 without it."]}}